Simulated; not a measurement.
{"formula": "Rh5GaB2", "space_group": "Immm", "property": "plasma frequency and Fermi velocity", "method": {"name": "r²SCAN", "program": "The DFT code and BoltzTraP2 26.3.1", "known_error": "In our tests on 28 metals, its plasma frequencies missed the measured ones by 13% in the median and were mostly too high, most of all in the magnets Fe and FeSn, at 1.7 and 2.6 times the measured."}, "notes": ["BoltzTraP2 interpolated the bands from 2444 irreducible k-points. The sums over the Fermi surface are at 300 K, without spin–orbit coupling. The plasma frequency is Drude's, unscreened. All electrons are taken to have one mean free path λ, which isn't calculated. Correlations that make electrons heavier are left out.", "These are the figures of the magnetic order that is given, and can change much with that order."], "caution": "The crystal's structure or ground state is in some doubt; see the notes after the results.", "values": {"plasma_frequency_eV": 4.05, "rms_fermi_velocity_1e5_m_per_s": 3.44, "resistivity_times_mean_free_path_1e-16_ohm_m2": 11.2, "lowest_plasma_frequency_eV": 3.06, "highest_plasma_frequency_eV": 5.47, "resistivity_times_mean_free_path_along_best_axis_1e-16_ohm_m2": 6.44, "resistivity_times_mean_free_path_along_worst_axis_1e-16_ohm_m2": 18.0}, "structure": {"cell": {"a": 2.873, "b": 5.535, "c": 12.266}, "sites": [["Rh", "2a", 0, 0, 0], ["Rh", "8l", 0, 0.2531, 0.348], ["Ga", "2d", 0.5, 0, 0.5], ["B", "4i", 0, 0, 0.214]], "relaxed_in": "r²SCAN", "starting_structure": "a calculated one from the Alexandria database"}, "ground_state": {"method": "r²SCAN", "program": "dft", "energy_above_hull_meV_per_atom": 23, "magnetic_order": "antiferromagnetic", "kind_of_order_is_decided_in_this_method": false}, "notes_on_the_results": {"notes": ["The plasma frequency is 5.47 eV along a, 3.14 along b and 3.06 along c, with a root mean square of 4.05. On their own k-mesh, these sums have 0.65 states per eV and atom at the Fermi level.", "The resistivity times λ is 6.44 × 10⁻¹⁶ Ω m² along a, 17.8 along c and 18.0 along b, with a harmonic mean of 11.2.", "The remaining notes are on the crystal's structure and ground state.", "The magnetic order is undecided, since the lowest states are too close to rank with confidence. DFT often gives a metal weak moments that the real one lacks, so this one's may not be real."]}, "run_times": {"this_property": ["r²SCAN single point with band energies, 13 runs (16 atoms, 480 k-points, spin-polarised): from 39 s (bands at 119 k-points) to 73 s (bands at 320 k-points) on 16 vCPUs (AMD EPYC), summing to 12 min.", "BoltzTraP2, band interpolation and Boltzmann transport, 4 runs (16 atoms, 28 bands): from 5 s (119 irreducible k-points) to 46 s (2,444 irreducible k-points) on 4 vCPUs, summing to 69 s.", "Together these used 3.2 vCPU-hours."]}}